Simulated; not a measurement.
{"step": "CH3N(CH2)CH2CH2N(CH3)CH3* → CH3N(CH)CH2CH2N(CH3)CH3* + H*", "face": "Ni₂Al₃(10-11)", "about": "Part of a network of reactions for the thermal atomic layer deposition of Ni2Al3 on itself. The slab was cut from the crystal at rev-vdW-DF2's lattice (a = 4.023, c = 4.895 Å), and is 8.5 Å thick, with its lowest 56% of atoms held and Al outermost. In rev-vdW-DF2 it had the lowest surface energy of 27 endings of 9 low-index faces that aren't polar, each in its smallest cell, at chemical potentials midway between those of the film's equilibria with its two neighbouring solids. In rev-vdW-DF2's tests of this slab with Cl, CO and an adatom, a finer k-mesh than the energies' moved an energy of adsorption by up to 0.01 eV (0.9%), a wider cell (where the site was the same) by 0.01 eV (0.9%), and more held layers by 0.04 eV (2.9%), where the percentages are of those energies' mean size.", "method": "Plane-wave PAW DFT in our DFT code. rev-vdW-DF2 made the structures and vibrations, from starts that learned potentials proposed, and r²SCAN+rVV10, optB88-vdW and RPBE are single points on those structures. optB88-vdW is close kin to rev-vdW-DF2, so their agreement shows little, and RPBE has no dispersion, so it binds large fragments too weakly. A star marks what is adsorbed. Each fragment is alone in its cell on a clean face, where a film that grows is crowded and rough. Energies are electronic, with no zero-point energy unless they say so. The slab is Al60Ni30, with its lowest 50 atoms held, in a cell of 1.21 nm² by 27.5 Å, with a dipole correction. Its k-mesh is 2×2 shifted for structures and 3×3 for energies, which are extrapolated from a Gaussian smearing of 0.2 eV. Each energy had a search for lower electronic states. rev-vdW-DF2's also tested for a magnet, and the other methods have spin only where it found one. Wavenumbers are with the slab held still, so by the reduced mass the stretch of a bond to one of its atoms is too low, by up to about half where that atom is much the lighter. Reactants and products are each at their lowest found, and apart, from runs that aren't among those timed here. Atoms count as bonded within 1.22 times the sum of their covalent radii plus 0.1 Å, and hollows of different stacking aren't told apart.", "search": "The learned potential PET-MAD began 18 scans and 40 guesses with the bonds half made, and refined the lowest, which it also tried at 24 other places. Another learned potential climbed from 32 copies of the lowest tops. DFT tried 2 of the lowest paths, and a lower one may exist. Moves between sites and conformers are taken to be faster than the step. One calculator jumped between all these structures, which is the likely cause of any warning on its trajectory's energy.", "known_errors": ["Against 15 barriers of small molecules on Ru, Rh, Ir and NiAl, derived from measurements (three are those of functionals that match molecular beams, one of them RPBE), the mean absolute error was 0.41 eV (46% of the mean size) in rev-vdW-DF2, 0.50 (55%) in r²SCAN+rVV10, 0.35 (39%) in optB88-vdW and 0.16 (18%) in RPBE. On average rev-vdW-DF2 put the 7 from the gas 0.56 eV (77%) too low, the 5 splittings on the surface 0.29 eV (31%) too low and the 3 recombinations 0.28 eV (22%) too high. In rev-vdW-DF2, 29 differences between them of over 0.2 eV (0.87 on average) were 58% off, and 86% had the right sign. So rev-vdW-DF2 missed our pass mark (0.2 eV and 25%, with differences under 50% off and 85% right in sign). RPBE met it. Trends between faces are barely tested. No measured case had a halogen, a precursor or a large ligand, or was on Mo or a silicide.", "A random 162 steps were searched again on PET-MAD alone, about three times as hard and from another seed. In rev-vdW-DF2 its top was over 0.1 eV lower (about 14% of a typical barrier) in 24, and that much higher in 11. Only 10 of the lower ones were converged saddles that lead to the products, and those were at most 0.5 eV lower.", "As a test of the program alone, VASP made r²SCAN+rVV10 single points on the same structures for 1099 steps of smaller fragments without spin. Its barriers differed from our DFT code's by a mean 0.004 eV (0.6% of their mean size), and by at most 0.03."], "outcome": "The top is a saddle that was converged on DFT's forces, with a negative curvature along its mode. DFT relaxations from its two sides gave the structures before and after it. Those could stop at 0.05 eV/Å, so either may be a shelf and no true minimum.", "top_above_the_reactants_eV": {"rev-vdW-DF2": 1.22, "r²SCAN+rVV10": 1.32, "optB88-vdW": 1.21, "RPBE": 0.99, "range": "0.33 eV, 28% of their mean size (0.11 eV without RPBE)"}, "reaction_energy_eV": {"rev-vdW-DF2": 0.09, "r²SCAN+rVV10": 0.13, "optB88-vdW": 0.03, "RPBE": 0.14, "range": "0.11 eV, of values near zero (0.10 eV without RPBE)", "signs": "too near zero to tell"}, "rates": {"about": "By transition-state theory, at kT/h over the highest in free energy of the top and the two sides, with no tunnelling, diffusion or count of equivalent paths. Where two fragments meet, a constant is per site, and is to be multiplied by both coverages. The adsorbate's atoms vibrate harmonically on a rigid slab, with imaginary modes and those under 50 cm⁻¹ raised to that, which understates the entropy of what is loosely bound.", "°C": [200, 300, 400], "forward": {"rev-vdW-DF2_zero_point_change_to_the_top_eV": -0.17, "rev-vdW-DF2_prefactor_over_the_top_at_300_°C_per_s": "6.8e+13", "log10_rate_constant_per_s": {"rev-vdW-DF2": [2.6, 4.6, 6.1], "r²SCAN+rVV10": [1.5, 3.8, 5.4], "optB88-vdW": [2.7, 4.8, 6.2], "RPBE": [5.0, 6.6, 7.8], "range": [3.5, 2.8, 2.4], "range_without_RPBE": [1.2, 1.0, 0.8]}}, "backward": {"rev-vdW-DF2_zero_point_change_to_the_top_eV": -0.03, "rev-vdW-DF2_prefactor_over_the_top_at_300_°C_per_s": "8.3e+13", "log10_rate_constant_per_s": {"rev-vdW-DF2": [2.1, 4.2, 5.7], "r²SCAN+rVV10": [1.5, 3.7, 5.3], "optB88-vdW": [1.6, 3.8, 5.4], "RPBE": [5.0, 6.6, 7.8], "range": [3.5, 2.9, 2.5], "range_without_RPBE": [0.6, 0.5, 0.4]}}}, "in_rev-vdW-DF2": {"apart": {"CH3N(CH2)CH2CH2N(CH3)CH3*": "C to 1 Al; N to 1 Al (×2)", "CH3N(CH)CH2CH2N(CH3)CH3*": "C to 2 Al; N to 1 Al (×2)", "H*": "H to 1 Al"}, "along_the_path": {"before": {"eV_against_the_top_on_the_structures_mesh": -0.91, "parting_C1–H3_Å": 1.11, "bonded": "C to 1 Al; N to 1 Al (×2)"}, "top": {"eV_against_the_top_on_the_structures_mesh": 0.0, "parting_C1–H3_Å": 1.87, "bonded": "C to 1 Al; H to 1 Al; N to 1 Al"}, "after": {"eV_against_the_top_on_the_structures_mesh": -0.1, "parting_C1–H3_Å": 2.7, "bonded": "C to 1 Al; H to 1 Al; N to 1 Al"}}, "at_the_top": {"bonds_to_the_slab_Å": {"C1–Al(s)": [2.04], "H3–Al(s)": [1.71], "N15–Al(s)": [2.3]}, "own_bonds_Å": {"C1–N4": 1.34, "N4–C5": 1.46, "N4–C9": 1.46, "C9–C12": 1.53, "C12–N15": 1.5, "N15–C16": 1.48, "N15–C20": 1.48}, "bader_charge_e": -1.08, "bader_charges_e": {"C1": -0.01, "N4": -1.11, "C5": 0.34, "C9": 0.33, "C12": 0.28, "N15": -1.07, "C16": 0.28, "C20": 0.27}, "work_function_eV": {"clean": 3.87, "with_it": 2.42}, "largest_move_of_a_slab_atom_Å": 0.35, "wavenumbers_cm-1": "504i 50 68 83 124 133 143 187 197 207 234 241 299 313 322 376 426 439 465 485 580 641 745 815 874 911 960 1003 1019 1036 1073 1078 1090 1130 1145 1157 1214 1224 1283 1301 1322 1351 1365 1382 1393 1404 1409 1418 1427 1430 1433 1437 1443 1449 1475 2849 2875 2887 2893 2910 2926 2967 2968 2969 2972 2983 3009 3015 3040", "structure_Å": "C1 0.00 0.00 2.12; H2 -0.87 -0.62 2.38; H3 0.77 -1.67 1.79; N4 0.56 0.53 3.21; C5 0.28 0.02 4.55; H6 0.27 0.85 5.28; H7 -0.71 -0.46 4.55; H8 1.04 -0.71 4.85; C9 1.68 1.47 3.11; H10 2.38 1.28 3.94; H11 2.21 1.26 2.17; C12 1.18 2.92 3.12; H13 0.98 3.24 4.16; H14 0.23 2.98 2.56; N15 2.12 3.91 2.50; C16 3.48 3.74 3.04; H17 3.47 3.77 4.15; H18 3.92 2.79 2.70; H19 4.12 4.56 2.68; C20 1.63 5.26 2.88; H21 0.61 5.40 2.49; H22 1.62 5.37 3.98; H23 2.29 6.02 2.44; Al(s) 0.14 0.56 0.16; Al(s) 0.78 -2.29 0.20; Al(s) 2.08 3.80 0.20"}}, "run_times": ["a search for a fragment's poses with the learned potential PET-MAD (113 atoms): 904 s on 16 vCPUs (AMD EPYC).", "a search for a step's saddles with the learned potential PET-MAD (113 atoms): 1,094 s on 16 vCPUs (AMD EPYC).", "rev-vdW-DF2 search for a saddle and its ends in our DFT code, with the learned potential PET-MAD choosing the steps, 2 runs (113 atoms): 429 to 1,189 s each on 16 vCPUs (AMD EPYC, Intel Xeon).", "rev-vdW-DF2 relaxation of a slab in our DFT code (90 atoms): 31 s on 16 vCPUs (AMD EPYC).", "rev-vdW-DF2 single point on a slab in our DFT code, with a search for lower electronic states, 3 runs (90 to 113 atoms): 22 to 587 s each on 16 vCPUs (AMD EPYC, Intel Xeon).", "r²SCAN+rVV10 single point on a slab in our DFT code, with a search for lower electronic states, 2 runs (90 to 113 atoms): 204 to 209 s each on 16 vCPUs (Intel Xeon).", "optB88-vdW single point on a slab in our DFT code, with a search for lower electronic states, 2 runs (90 to 113 atoms): 123 to 172 s each on 16 vCPUs (Intel Xeon).", "RPBE single point on a slab in our DFT code, with a search for lower electronic states, 2 runs (90 to 113 atoms): 142 to 205 s each on 16 vCPUs (Intel Xeon).", "searches for saddles and their ends with a learned potential, and not DFT (113 atoms): 7 s on one shared H100.", "rev-vdW-DF2 force constants of an adsorbate by finite differences in our DFT code, 4 runs (113 atoms): 516 to 1,443 s each on 16 vCPUs (AMD EPYC, Intel Xeon)."]}